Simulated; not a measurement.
{"formula": "La2Pd2SbP", "space_group": "P-6m2", "property": "Bader charges", "method": {"name": "r²SCAN, with Bader's analysis of the density", "program": "our DFT code", "known_error": "In our tests on over 100 crystals, our DFT code's and VASP's mean charges of an element differed by 0.01 e in the median, and by about 0.3 e at most, in perchlorates, where our DFT code's match a calculation with all the electrons."}, "notes": ["Sites are numbered by element in the order of the structure's list, and are given only where an element's atoms differ by 0.05 e or more.", "A Bader charge is not an oxidation state: in a salt it's usually smaller, and in an alloy it also counts how the atoms share the space.", "Our own script averages the atoms' charges, and gives any maximum of the density on a bond between two like atoms of a non-metal or metalloid to those atoms.", "Electrons between the atoms, as in an electride, count as an atom's unless the density has a maximum there.", "The values leave out spin–orbit coupling."], "structure": {"cell": {"a": 4.467, "c": 8.14}, "sites": [["La", "2g", 0, 0, 0.236], ["Pd", "1c", "1/3", "2/3", 0], ["Pd", "1f", "2/3", "1/3", 0.5], ["Sb", "1d", "1/3", "2/3", 0.5], ["P", "1e", "2/3", "1/3", 0]], "relaxed_in": "r²SCAN", "starting_structure": "a calculated one from the Open Quantum Materials Database"}, "values": {"mean_charges_e": {"La": 1.65, "Pd": -0.73, "Sb": -0.7, "P": -1.14}, "charges_of_unlike_sites_e": {"Pd1": -0.58, "Pd2": -0.88}, "mean_basin_volumes_Å3": {"La": 21.8, "Pd": 22.4, "Sb": 28.1, "P": 24.1}}, "ground_state": {"method": "r²SCAN", "program": "our DFT code", "energy_above_hull_meV_per_atom": 48, "magnetic_order": "none"}, "run_times": {"this_property": ["Our DFT code, r²SCAN single point with Bader charges (6 atoms, 726 k-points): 27 s on 4 vCPUs (AMD EPYC)."]}}